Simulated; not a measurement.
{"series": "Gases through monolayer h-BN with a 13-atom hole (the three rings about one B) whose 9 rim atoms each carry one H", "what_changes": "the gas", "about": "These values are gathered from the members' own records, and the series may have further members that aren't given here. A pair of members is compared in the methods that have both. The methods disagree on it if two put it in opposite orders, each by more than any stated margin, and it's otherwise too close to tell if one is within that margin. Signs are counted likewise. A percentage is null where the mean size is within the margin. Agreement between methods doesn't show that they're right.", "quantities": [{"quantity": "the highest saddle on the lowest way through that was found, over the free gas and the empty sheet (negative where it's no barrier to a molecule that comes from the gas), in eV", "methods_and_checks": ["Plane-wave PAW DFT in VASP 6.6.1, on a neutral, free-standing sheet. r²SCAN+rVV10 (in TaS₂ and NbS₂, rev-vdW-DF2) relaxed the minima and paths, which the learned potential PET-MAD-S 1.6 proposed, and the other functionals are single points at its structures. Energies are static, with no zero-point terms. This kind missed four of its five marks against measurements, in r²SCAN+rVV10, one of them only for want of two rates. The barriers out of bilayer silica's cage for Ar, Kr and Xe are 1% under, 11% over and 22% over those that we infer from release temperatures on Ru (Zhong et al., Adv. Funct. Mater. 29, 1806583), so their rise from Ar to Xe is 57% too steep. Ten wells on graphene are 19% deeper in all than values scaled from graphite's, and neon's twice as deep. Three wells' heights are within 4%. Of twelve measured limits on rates through perfect sheets, ten are met, and for two we have no rate. We found no measured barrier for a known vacancy, boundary or hole, so those are unchecked. The search can miss a lower path or minimum. Eight random cases were searched again, harder and from another seed: seven gave the same within 2 meV, and one a top 16% higher. In cells 1.8 times as large, three cases on graphene and h-BN had tops and wells within 7%. The other functionals are at the main one's lattice constant, so part of their spread is strain. In graphene and h-BN, RPBE gains about 0.8 eV for each Å by which the sheet's bonds lengthen in all, which can be most of a low barrier, and rev-vdW-DF2 a third of that. On the chalcogenides that turns the relaxations' noise into up to 0.01 eV, or all of helium's well. "], "members": [{"member": "H₂", "note": "In r²SCAN+rVV10 the path's images show no hump of over 0.02 eV, so no saddle was climbed."}, {"member": "He", "note": "In r²SCAN+rVV10 the path's images show no hump of over 0.02 eV, so no saddle was climbed."}, {"member": "CH₄", "note": "In r²SCAN+rVV10 the top lies under the free gas, so it's a barrier only to a molecule that has settled in a well.", "r²SCAN+rVV10": -0.164, "HSE06+D3(BJ)": -0.158, "rev-vdW-DF2": -0.12, "RPBE+D3(0)": -0.179}, {"member": "NH₃", "note": "In r²SCAN+rVV10 the top lies under the free gas, so it's a barrier only to a molecule that has settled in a well.", "r²SCAN+rVV10": -0.285, "HSE06+D3(BJ)": -0.252, "rev-vdW-DF2": -0.247, "RPBE+D3(0)": -0.294}, {"member": "H₂O", "note": "In r²SCAN+rVV10 the top lies under the free gas, so it's a barrier only to a molecule that has settled in a well. At the top the sheet's bonds are 0.08 Å longer in all than when it is empty. By a fit across our cases, that alone lowers RPBE+D3(0)'s value by about 0.1 eV, as the sheet isn't at its own lattice constant, so the spread here isn't that of the fully relaxed methods.", "r²SCAN+rVV10": -0.285, "HSE06+D3(BJ)": -0.247, "rev-vdW-DF2": -0.265, "RPBE+D3(0)": -0.3}, {"member": "HF", "note": "In r²SCAN+rVV10 the top lies under the free gas, so it's a barrier only to a molecule that has settled in a well. At the top the sheet's bonds are 0.13 Å longer in all than when it is empty. By a fit across our cases, that alone lowers RPBE+D3(0)'s value by about 0.1 eV, as the sheet isn't at its own lattice constant, so the spread here isn't that of the fully relaxed methods.", "r²SCAN+rVV10": -0.18, "HSE06+D3(BJ)": -0.106, "rev-vdW-DF2": -0.176, "RPBE+D3(0)": -0.239}, {"member": "Ne", "note": "In r²SCAN+rVV10 the path's images show no hump of over 0.02 eV, so no saddle was climbed."}, {"member": "CO", "note": "In r²SCAN+rVV10 the path's images show no hump of over 0.02 eV, so no saddle was climbed. At the sheet's middle they still lie 0.01 eV over the relaxed well, on the quicker settings, so a gas that has settled there may meet a barrier of about that size."}, {"member": "N₂", "note": "In r²SCAN+rVV10 the path's images show no hump of over 0.02 eV, so no saddle was climbed."}, {"member": "NO", "note": "In r²SCAN+rVV10 the path's images show no hump of over 0.02 eV, so no saddle was climbed."}, {"member": "O₂", "note": "In r²SCAN+rVV10 the path's images show no hump of over 0.02 eV, so no saddle was climbed. 1 of the proposed minima didn't relax in DFT, and could be lower."}, {"member": "H₂S", "note": "There is no barrier to give, as no path gave a reliable top. On the quicker settings the roughly relaxed images of one rise to about -0.07 eV from the free gas, though they may have skipped a higher point, or lie over a lower way."}, {"member": "HCl", "note": "In r²SCAN+rVV10 the top lies under the free gas, so it's a barrier only to a molecule that has settled in a well. At the top the sheet's bonds are 0.09 Å longer in all than when it is empty. By a fit across our cases, that alone lowers RPBE+D3(0)'s value by about 0.1 eV, as the sheet isn't at its own lattice constant, so the spread here isn't that of the fully relaxed methods.", "r²SCAN+rVV10": -0.188, "HSE06+D3(BJ)": -0.156, "rev-vdW-DF2": -0.173, "RPBE+D3(0)": -0.24}, {"member": "Ar", "note": "In r²SCAN+rVV10 the path's images show no hump of over 0.02 eV, so no saddle was climbed."}, {"member": "CO₂", "note": "In r²SCAN+rVV10 the top lies under the free gas, so it's a barrier only to a molecule that has settled in a well. At the top the sheet's bonds are 0.15 Å longer in all than when it is empty. By a fit across our cases, that alone lowers RPBE+D3(0)'s value by about 0.1 eV, as the sheet isn't at its own lattice constant, so the spread here isn't that of the fully relaxed methods.", "r²SCAN+rVV10": -0.171, "HSE06+D3(BJ)": -0.104, "rev-vdW-DF2": -0.148, "RPBE+D3(0)": -0.247}, {"member": "Cl₂", "note": "There is no barrier to give, as the learned potential found no way on which the gas came through whole and left the sheet's atoms in their places. DFT didn't test that."}, {"member": "Kr", "note": "In r²SCAN+rVV10 the path's images show no hump of over 0.02 eV, so no saddle was climbed. At the sheet's middle they still lie 0.02 eV over the relaxed well, on the quicker settings, so a gas that has settled there may meet a barrier of about that size."}, {"member": "Xe", "note": "In r²SCAN+rVV10 the top lies under the free gas, so it's a barrier only to a molecule that has settled in a well.", "r²SCAN+rVV10": -0.134, "HSE06+D3(BJ)": -0.146, "rev-vdW-DF2": -0.087, "RPBE+D3(0)": -0.143}], "agreement": {"margin": 0.05, "all methods": {"on_each_member's_sign": {"agree": 7, "disagree": 0}, "on_each_pair's_order": {"agree": 9, "disagree": 2, "too_close_to_tell": 10}}, "HSE06+D3(BJ) against r²SCAN+rVV10": {"on_each_member's_sign": {"agree": 7, "disagree": 0}, "on_each_pair's_order": {"agree": 10, "disagree": 0, "too_close_to_tell": 11}, "mean_difference": 0.034, "mean_absolute_difference_as_percent_of_the_mean_size": 18.6, "mean_absolute_difference_in_changes_between_members_as_percent_of_their_mean_size": 54.2}, "rev-vdW-DF2 against r²SCAN+rVV10": {"on_each_member's_sign": {"agree": 7, "disagree": 0}, "on_each_pair's_order": {"agree": 11, "disagree": 0, "too_close_to_tell": 10}, "mean_difference": 0.0273, "mean_absolute_difference_as_percent_of_the_mean_size": 13.6, "mean_absolute_difference_in_changes_between_members_as_percent_of_their_mean_size": 28.8}, "RPBE+D3(0) against r²SCAN+rVV10": {"on_each_member's_sign": {"agree": 7, "disagree": 0}, "on_each_pair's_order": {"agree": 10, "disagree": 0, "too_close_to_tell": 11}, "mean_difference": -0.0336, "mean_absolute_difference_as_percent_of_the_mean_size": 16.7, "mean_absolute_difference_in_changes_between_members_as_percent_of_their_mean_size": 47.5}}}, {"quantity": "the lowest unbonded minimum that was found at the opening before any hump of the way through, from above, over the free gas and the empty sheet (negative where it binds), in eV", "methods_and_checks": ["Plane-wave PAW DFT in VASP 6.6.1, on a neutral, free-standing sheet. r²SCAN+rVV10 (in TaS₂ and NbS₂, rev-vdW-DF2) relaxed the minima and paths, which the learned potential PET-MAD-S 1.6 proposed, and the other functionals are single points at its structures. Energies are static, with no zero-point terms. This kind missed four of its five marks against measurements, in r²SCAN+rVV10, one of them only for want of two rates. The barriers out of bilayer silica's cage for Ar, Kr and Xe are 1% under, 11% over and 22% over those that we infer from release temperatures on Ru (Zhong et al., Adv. Funct. Mater. 29, 1806583), so their rise from Ar to Xe is 57% too steep. Ten wells on graphene are 19% deeper in all than values scaled from graphite's, and neon's twice as deep. Three wells' heights are within 4%. Of twelve measured limits on rates through perfect sheets, ten are met, and for two we have no rate. We found no measured barrier for a known vacancy, boundary or hole, so those are unchecked. The search can miss a lower path or minimum. Eight random cases were searched again, harder and from another seed: seven gave the same within 2 meV, and one a top 16% higher. In cells 1.8 times as large, three cases on graphene and h-BN had tops and wells within 7%. The other functionals are at the main one's lattice constant, so part of their spread is strain. In graphene and h-BN, RPBE gains about 0.8 eV for each Å by which the sheet's bonds lengthen in all, which can be most of a low barrier, and rev-vdW-DF2 a third of that. On the chalcogenides that turns the relaxations' noise into up to 0.01 eV, or all of helium's well. "], "members": [{"member": "H₂", "r²SCAN+rVV10": -0.074, "HSE06+D3(BJ)": -0.096, "rev-vdW-DF2": -0.079, "RPBE+D3(0)": -0.105}, {"member": "He", "r²SCAN+rVV10": -0.016, "HSE06+D3(BJ)": -0.025, "rev-vdW-DF2": -0.028, "RPBE+D3(0)": -0.048}, {"member": "CH₄", "r²SCAN+rVV10": -0.21, "HSE06+D3(BJ)": -0.208, "rev-vdW-DF2": -0.179, "RPBE+D3(0)": -0.224}, {"member": "NH₃", "r²SCAN+rVV10": -0.32, "HSE06+D3(BJ)": -0.31, "rev-vdW-DF2": -0.3, "RPBE+D3(0)": -0.32}, {"member": "H₂O", "r²SCAN+rVV10": -0.32, "HSE06+D3(BJ)": -0.29, "rev-vdW-DF2": -0.28, "RPBE+D3(0)": -0.3}, {"member": "HF", "r²SCAN+rVV10": -0.32, "HSE06+D3(BJ)": -0.27, "rev-vdW-DF2": -0.3, "RPBE+D3(0)": -0.32}, {"member": "Ne", "r²SCAN+rVV10": -0.072, "HSE06+D3(BJ)": -0.051, "rev-vdW-DF2": -0.052, "RPBE+D3(0)": -0.075}, {"member": "CO", "r²SCAN+rVV10": -0.15, "HSE06+D3(BJ)": -0.15, "rev-vdW-DF2": -0.142, "RPBE+D3(0)": -0.201}, {"member": "N₂", "r²SCAN+rVV10": -0.133, "HSE06+D3(BJ)": -0.132, "rev-vdW-DF2": -0.12, "RPBE+D3(0)": -0.162}, {"member": "NO", "r²SCAN+rVV10": -0.18, "HSE06+D3(BJ)": -0.144, "rev-vdW-DF2": -0.16, "RPBE+D3(0)": -0.198}, {"member": "O₂", "r²SCAN+rVV10": -0.14, "HSE06+D3(BJ)": -0.115, "rev-vdW-DF2": -0.104, "RPBE+D3(0)": -0.115}, {"member": "H₂S", "r²SCAN+rVV10": -0.32, "HSE06+D3(BJ)": -0.32, "rev-vdW-DF2": -0.3, "RPBE+D3(0)": -0.34}, {"member": "HCl", "r²SCAN+rVV10": -0.295, "HSE06+D3(BJ)": -0.288, "rev-vdW-DF2": -0.252, "RPBE+D3(0)": -0.274}, {"member": "Ar", "r²SCAN+rVV10": -0.145, "HSE06+D3(BJ)": -0.132, "rev-vdW-DF2": -0.113, "RPBE+D3(0)": -0.135}, {"member": "CO₂", "r²SCAN+rVV10": -0.247, "HSE06+D3(BJ)": -0.213, "rev-vdW-DF2": -0.218, "RPBE+D3(0)": -0.261}, {"member": "Cl₂", "r²SCAN+rVV10": -0.34, "HSE06+D3(BJ)": -0.33, "rev-vdW-DF2": -0.29, "RPBE+D3(0)": -0.31}, {"member": "Kr", "r²SCAN+rVV10": -0.176, "HSE06+D3(BJ)": -0.183, "rev-vdW-DF2": -0.143, "RPBE+D3(0)": -0.161}, {"member": "Xe", "r²SCAN+rVV10": -0.215, "HSE06+D3(BJ)": -0.246, "rev-vdW-DF2": -0.181, "RPBE+D3(0)": -0.202}], "agreement": {"margin": 0.02, "all methods": {"on_each_member's_sign": {"agree": 17, "disagree": 0, "too_close_to_tell": 1}, "on_each_pair's_order": {"agree": 120, "disagree": 4, "too_close_to_tell": 29}}, "HSE06+D3(BJ) against r²SCAN+rVV10": {"on_each_member's_sign": {"agree": 17, "disagree": 0, "too_close_to_tell": 1}, "on_each_pair's_order": {"agree": 126, "disagree": 1, "too_close_to_tell": 26}, "mean_difference": 0.00944, "mean_absolute_difference_as_percent_of_the_mean_size": 8.4, "mean_absolute_difference_in_changes_between_members_as_percent_of_their_mean_size": 20.6}, "rev-vdW-DF2 against r²SCAN+rVV10": {"on_each_member's_sign": {"agree": 17, "disagree": 0, "too_close_to_tell": 1}, "on_each_pair's_order": {"agree": 131, "disagree": 0, "too_close_to_tell": 22}, "mean_difference": 0.024, "mean_absolute_difference_as_percent_of_the_mean_size": 12.7, "mean_absolute_difference_in_changes_between_members_as_percent_of_their_mean_size": 15.5}, "RPBE+D3(0) against r²SCAN+rVV10": {"on_each_member's_sign": {"agree": 17, "disagree": 0, "too_close_to_tell": 1}, "on_each_pair's_order": {"agree": 127, "disagree": 1, "too_close_to_tell": 25}, "mean_difference": -0.00433, "mean_absolute_difference_as_percent_of_the_mean_size": 9.4, "mean_absolute_difference_in_changes_between_members_as_percent_of_their_mean_size": 23.3}}}]}